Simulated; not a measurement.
{"material": "NbPd₃ on β-Ga₂O₃(010)", "family": "contacts to zinc oxide and gallium oxide", "design": {"semiconductor": "beta-Ga2O3", "face": "(010)", "contact": "NbPd3"}, "name": "NbPd₃ on β-Ga₂O₃(010)", "semiconductor": "beta-Ga2O3", "semiconductor_face": "(010)", "contact": "NbPd3", "contact_structure": "relaxed from COD 1538101", "contact_space_group": "I4/mmm", "spin": "none, so any magnetic order is left out", "terminating_element": null, "segregated_element": null, "method": "Periodic cells of alternating semiconductor and contact, each with two interfaces and its own orientation of the contact, which takes the strain. The learned potential PET-MAD chose each cell's endings and arrangement. The DFT code then relaxed all but the semiconductor's middle in r²SCAN (PAW, 480 eV). A barrier joins r²SCAN's Fermi level to the bulk's HSE06 band edges through the electrostatic potential in that middle. It and the interface energy are means of the cell's two interfaces. The interface energy is against the bulk semiconductor and the strained contact, whose strain energy is the learned potential's, at the chemical potentials given, which are in the middle of any range that is left free, and against the pure element for any added atoms. That with no reservoir has each cell at the potentials that favour it least, of those that the two crystals allow. A relaxation has settled once its forces are under 0.12 eV/Å and the next step promises under 0.03 eV, or once they are under 0.35 eV/Å and two steps have gained under 0.03 eV.", "check_against_measurements": {"summary": "This method failed its comparison with measurements on such contacts. Against published electron barriers of 28 contacts on ZnO and β-Ga₂O₃, it was 0.57 eV off (root mean square), and 0.28 eV too low on average. The difference between two contacts was 0.75 eV off, which is worse than the 0.25 eV of predicting none, as it makes barriers vary with the metal far more than measured ones do. Compounds and interface energies are unchecked. That comparison came before the search was made to favour stoichiometric faces, and a rerun of most of its cases was still worse than predicting none. The calculated gaps of ZnO and β-Ga₂O₃ are only 2.50 and 4.19 eV, against a measured 3.35 (as quoted in Allen's thesis, University of Canterbury, 2008) and 4.88 (as quoted by Mock et al., Physical Review B 96, 245205, 2017), so hole barriers are probably too low. So these values are this method's, and aren't known to be a real contact's.", "properties": {}}, "notes": ["with one cell, the barrier is that of the arrangement found, and another search could give a different one", "every interface is clean and at 0 K; the search lets the outer 3 to 4 Å of each crystal mix, which for a reactive metal can take up most or all of the contact, as that may be only 11 Å thick", "the search is short and can miss the lowest arrangement, and the barriers have no image lowering or band bending", "the k-mesh is shifted to leave out the zone's centre, so states at a band's very edge aren't sampled; a negative barrier means that the Fermi level lies in the band, and its size is rough", "in choosing the cells, any more or less O than a stoichiometric face has was priced at whichever end of the semiconductor's range of chemical potentials favours it least"], "caution": "Some of these results are doubtful; see the notes after them.", "electron_barrier_eV": 0.32, "hole_barrier_eV": 3.87, "hse06_band_gap_eV": 4.19, "interface_energy_J_per_m2": 1.52, "interface_energy_with_no_reservoir_J_per_m2": 1.83, "values_are": "means over the cells", "cells_without_a_result": 0, "barrier_standard_error_eV": 0.27, "barrier_standard_error_is": "from the 0.27 eV by which such a contact's cells usually scatter", "chemical_potentials_against_the_elements_eV": {"Ga": -2.61, "O": -1.74, "Nb": -0.89, "Pd": -0.3}, "cells": [{"contact_face": "(110)", "contact_strains_percent": [5.3, -1.1], "area_angstrom2": 69.1, "formula": "Ga60Nb18O90Pd45", "electron_barrier_eV": 0.32, "hole_barrier_eV": 3.87, "interface_energy_J_per_m2": 1.52, "rough_electron_barriers_at_the_semiconductors_upper_and_lower_faces_from_the_field_in_its_middle_eV": [0.26, 0.37], "k_mesh": [6, 2, 1], "largest_force_eV_per_angstrom": 0.109, "relaxation_settled": true, "thickest_mixed_layer_angstrom": 0.0, "contact_atoms": 63, "contact_atoms_over_3.6_angstrom_from_the_semiconductors": 42, "structure_from_the_learned_potential": {"lattice_angstrom": [[5.808, 0.0, 0.0], [2.884, 11.902, 0.0], [-2.846, -0.147, 37.613]], "species": ["Pd", "Nb", "Nb", "Nb", "Pd", "Pd", "Pd", "Pd", "Pd", "Pd", "Pd", "Pd", "Nb", "Pd", "Nb", "Nb", "Ga", "Ga", "O", "O", "O", "O", "O", "Ga", "Ga", "O", "O", "O", "O", "O", "Ga", "Ga", "O", "O", "Ga", "Ga", "O", "O", "Ga", "Ga", "O", "O", "O", "O", "Ga", "Ga", "Ga", "Ga", "Ga", "Ga", "O", "O", "O", "O", "O", "O", "Ga", "Ga", "Ga", "Ga", "O", "O", "O", "O", "O", "O", "Ga", "Ga", "Ga", "Ga", "O", "O", "O", "O", "O", "O", "Ga", "Ga", "Ga", "Ga", "O", "O", "O", "O", "O", "O", "Ga", "Ga", "Ga", "Ga", "O", "O", "O", "O", "O", "O", "Ga", "Ga", "Ga", "Ga", "O", "O", "O", "O", "O", "O", "Ga", "Ga", "Ga", "Ga", "O", "O", "O", "O", "O", "O", "Ga", "Ga", "Ga", "Ga", "O", "O", "O", "O", "O", "O", "Ga", "Ga", "Ga", "Ga", "O", "O", "O", "O", "O", "O", "Ga", "O", "O", "O", "O", "Ga", "O", "Ga", "O", "Ga", "Ga", "O", "Ga", "Ga", "O", "O", "O", "Ga", "O", "O", "O", "O", "O", "O", "Ga", "O", "Ga", "Ga", "O", "Ga", "Nb", "Pd", "Pd", "Nb", "Nb", "Pd", "Pd", "Pd", "Pd", "Pd", "Pd", "Nb", "Nb", "Pd", "Pd", "Pd", "Nb", "Pd", "Pd", "Pd", "Pd", "Pd", "Pd", "Pd", "Pd", "Pd", "Nb", "Nb", "Nb", "Pd", "Pd", "Pd", "Pd", "Pd", "Pd", "Pd", "Pd", "Pd", "Nb", "Nb", "Nb", "Pd", "Pd", "Pd", "Pd", "Pd", "Pd"], "cartesian_positions_angstrom": [[5.775, 0.004, -14.728], [2.862, 0.007, -14.699], [2.859, 7.935, -14.673], [5.744, 3.988, -14.672], [5.769, 7.921, -14.666], [2.85, 3.992, -14.668], [4.372, 2.039, -13.325], [4.265, 9.873, -13.316], [4.284, 5.983, -13.19], [7.28, 9.837, -13.176], [1.355, 2.084, -13.176], [7.19, 5.927, -13.134], [5.794, 0.004, -12.141], [2.883, 0.014, -12.133], [3.017, 3.936, -12.09], [5.657, 7.965, -12.087], [2.862, 6.845, -10.982], [5.836, 5.058, -10.98], [4.263, 3.944, -10.588], [4.502, 0.067, -10.573], [4.43, 7.978, -10.576], [4.166, 11.839, -10.569], [7.087, 7.935, -10.544], [7.327, 9.912, -10.556], [1.358, 1.989, -10.554], [1.612, 3.963, -10.532], [2.886, 6.049, -9.238], [5.81, 5.854, -9.236], [2.766, 2.068, -9.159], [5.924, 9.831, -9.161], [4.31, 10.739, -9.089], [4.378, 1.157, -9.085], [2.713, 9.857, -9.08], [5.972, 2.046, -9.08], [2.968, 4.145, -9.018], [5.726, 7.756, -9.016], [4.379, 11.836, -7.614], [4.316, 0.064, -7.61], [2.89, 7.043, -7.667], [5.802, 4.858, -7.666], [4.193, 3.982, -7.587], [4.498, 7.92, -7.586], [7.097, 7.998, -7.6], [1.594, 3.903, -7.6], [1.383, 1.878, -7.552], [7.308, 10.024, -7.55], [4.338, 10.82, -6.062], [4.353, 1.082, -6.06], [2.979, 4.094, -6.039], [5.712, 7.807, -6.039], [2.731, 9.934, -6.084], [5.96, 1.967, -6.085], [5.924, 9.835, -6.104], [2.767, 2.066, -6.103], [2.852, 6.023, -6.121], [5.844, 5.879, -6.121], [5.802, 4.873, -4.557], [2.89, 7.029, -4.557], [7.328, 10.013, -4.557], [1.364, 1.888, -4.557], [4.192, 3.996, -4.557], [4.5, 7.906, -4.557], [1.58, 3.888, -4.557], [7.111, 8.013, -4.557], [4.309, 0.045, -4.557], [4.382, 11.857, -4.557], [4.339, 10.824, -3.038], [4.352, 1.078, -3.038], [2.982, 4.062, -3.038], [5.709, 7.839, -3.038], [2.729, 9.947, -3.038], [5.962, 1.955, -3.038], [5.926, 9.839, -3.038], [2.766, 2.062, -3.038], [2.847, 5.996, -3.038], [5.844, 5.906, -3.038], [5.802, 4.873, -1.519], [2.89, 7.029, -1.519], [7.328, 10.013, -1.519], [1.364, 1.888, -1.519], [4.192, 3.996, -1.519], [4.5, 7.906, -1.519], [1.58, 3.888, -1.519], [7.111, 8.013, -1.519], [4.309, 0.045, -1.519], [4.382, 11.857, -1.519], [4.339, 10.824, 0.0], [4.352, 1.078, 0.0], [2.982, 4.062, 0.0], [5.709, 7.839, 0.0], [2.729, 9.947, 0.0], [5.962, 1.955, 0.0], [5.926, 9.839, 0.0], [2.766, 2.062, 0.0], [2.847, 5.996, 0.0], [5.844, 5.906, 0.0], [5.802, 4.873, 1.519], [2.89, 7.029, 1.519], [7.328, 10.013, 1.519], [1.364, 1.888, 1.519], [4.192, 3.996, 1.519], [4.5, 7.906, 1.519], [1.58, 3.888, 1.519], [7.111, 8.013, 1.519], [4.309, 0.045, 1.519], [4.382, 11.857, 1.519], [4.339, 10.824, 3.038], [4.352, 1.078, 3.038], [2.982, 4.062, 3.038], [5.709, 7.839, 3.038], [2.729, 9.947, 3.038], [5.962, 1.955, 3.038], [5.926, 9.839, 3.038], [2.766, 2.062, 3.038], [2.847, 5.996, 3.038], [5.844, 5.906, 3.038], [5.802, 4.873, 4.557], [2.89, 7.029, 4.557], [7.328, 10.013, 4.557], [1.364, 1.888, 4.557], [4.192, 3.996, 4.557], [4.5, 7.906, 4.557], [1.58, 3.888, 4.557], [7.111, 8.013, 4.557], [4.309, 0.045, 4.557], [4.382, 11.857, 4.557], [4.342, 10.788, 6.042], [4.34, 1.075, 6.067], [2.977, 4.099, 6.018], [5.726, 7.819, 6.03], [2.722, 9.931, 6.114], [5.93, 2.0, 6.056], [5.927, 9.819, 6.087], [2.765, 2.088, 6.116], [2.844, 6.019, 6.124], [5.865, 5.886, 6.121], [1.325, 1.883, 7.523], [4.356, 11.885, 7.541], [4.21, 4.025, 7.572], [1.573, 3.913, 7.602], [7.128, 7.992, 7.622], [7.339, 10.038, 7.64], [4.518, 7.842, 7.58], [2.896, 7.036, 7.669], [4.357, 0.066, 7.625], [5.806, 4.91, 7.684], [2.98, 3.937, 8.967], [5.922, 9.919, 8.99], [5.73, 8.05, 9.01], [4.366, 10.847, 9.035], [5.948, 2.038, 9.071], [2.856, 9.808, 9.134], [2.751, 1.988, 9.141], [4.379, 1.09, 9.141], [2.881, 5.988, 9.293], [5.794, 5.966, 9.306], [1.698, 3.963, 10.46], [4.162, 3.972, 10.532], [7.056, 7.927, 10.541], [4.418, 8.0, 10.554], [1.307, 1.97, 10.567], [4.217, 11.879, 10.576], [4.327, 5.962, 10.671], [1.427, 5.926, 10.679], [4.531, 0.177, 10.72], [2.751, 9.092, 10.919], [2.85, 11.726, 12.123], [5.778, 3.81, 12.155], [5.82, 11.628, 12.154], [2.98, 3.85, 12.174], [5.746, 7.953, 12.203], [1.482, 1.828, 13.253], [1.501, 5.906, 13.257], [4.325, 5.923, 13.27], [7.368, 9.692, 13.34], [4.305, 9.742, 13.392], [4.339, 1.837, 13.43], [5.827, 11.735, 14.755], [5.794, 3.811, 14.756], [5.832, 7.793, 14.77], [2.901, 3.862, 14.762], [2.908, 11.791, 14.777], [2.921, 7.776, 14.78], [4.353, 9.777, 16.135], [4.365, 1.857, 16.147], [1.455, 5.808, 16.095], [7.275, 9.78, 16.114], [1.479, 1.861, 16.082], [4.378, 5.809, 16.096], [2.911, 7.782, 17.466], [5.803, 11.761, 17.494], [5.826, 3.832, 17.488], [2.9, 11.765, 17.508], [2.917, 3.836, 17.505], [5.809, 7.795, 17.508], [7.265, 9.766, 18.84], [1.474, 1.853, 18.83], [4.369, 5.812, 18.853], [4.358, 9.77, 18.864], [4.372, 1.857, 18.869], [1.463, 5.817, 18.85], [5.808, 7.788, 20.242], [2.903, 11.765, 20.199], [2.92, 3.838, 20.242], [5.809, 11.76, 20.175], [5.828, 3.833, 20.188], [2.909, 7.785, 20.2], [4.354, 9.77, 21.615], [4.378, 1.859, 21.616], [1.462, 5.814, 21.601], [7.271, 9.765, 21.559], [1.466, 1.854, 21.554], [4.369, 5.812, 21.614]]}, "structure_relaxed_in_r2scan": {"lattice_angstrom": [[5.808, 0.0, 0.0], [2.884, 11.902, 0.0], [-2.868, -0.131, 37.53]], "species": ["Pd", "Nb", "Nb", "Nb", "Pd", "Pd", "Pd", "Pd", "Pd", "Pd", "Pd", "Pd", "Nb", "Pd", "Nb", "Nb", "Ga", "Ga", "O", "O", "O", "O", "O", "Ga", "Ga", "O", "O", "O", "O", "O", "Ga", "Ga", "O", "O", "Ga", "Ga", "O", "O", "Ga", "Ga", "O", "O", "O", "O", "Ga", "Ga", "Ga", "Ga", "Ga", "Ga", "O", "O", "O", "O", "O", "O", "Ga", "Ga", "Ga", "Ga", "O", "O", "O", "O", "O", "O", "Ga", "Ga", "Ga", "Ga", "O", "O", "O", "O", "O", "O", "Ga", "Ga", "Ga", "Ga", "O", "O", "O", "O", "O", "O", "Ga", "Ga", "Ga", "Ga", "O", "O", "O", "O", "O", "O", "Ga", "Ga", "Ga", "Ga", "O", "O", "O", "O", "O", "O", "Ga", "Ga", "Ga", "Ga", "O", "O", "O", "O", "O", "O", "Ga", "Ga", "Ga", "Ga", "O", "O", "O", "O", "O", "O", "Ga", "Ga", "Ga", "Ga", "O", "O", "O", "O", "O", "O", "Ga", "O", "O", "O", "O", "Ga", "O", "Ga", "O", "Ga", "Ga", "O", "Ga", "Ga", "O", "O", "O", "Ga", "O", "O", "O", "O", "O", "O", "Ga", "O", "Ga", "Ga", "O", "Ga", "Nb", "Pd", "Pd", "Nb", "Nb", "Pd", "Pd", "Pd", "Pd", "Pd", "Pd", "Nb", "Nb", "Pd", "Pd", "Pd", "Nb", "Pd", "Pd", "Pd", "Pd", "Pd", "Pd", "Pd", "Pd", "Pd", "Nb", "Nb", "Nb", "Pd", "Pd", "Pd", "Pd", "Pd", "Pd", "Pd", "Pd", "Pd", "Nb", "Nb", "Nb", "Pd", "Pd", "Pd", "Pd", "Pd", "Pd"], "cartesian_positions_angstrom": [[5.788, 0.006, -14.722], [2.891, 0.009, -14.682], [2.878, 7.928, -14.649], [5.777, 3.986, -14.64], [5.814, 7.909, -14.644], [2.834, 4.006, -14.646], [4.405, 2.036, -13.303], [4.25, 9.88, -13.302], [4.315, 5.964, -13.132], [7.288, 9.836, -13.156], [1.369, 2.076, -13.156], [7.215, 5.953, -13.058], [5.793, 0.006, -12.113], [2.89, 0.006, -12.131], [3.099, 3.874, -12.078], [5.561, 8.046, -12.076], [2.827, 6.874, -10.987], [5.854, 5.027, -10.988], [4.276, 3.928, -10.52], [4.487, 0.033, -10.541], [4.402, 7.98, -10.512], [4.181, 11.87, -10.54], [7.055, 7.949, -10.504], [7.329, 9.9, -10.566], [1.353, 2.0, -10.565], [1.627, 3.952, -10.498], [2.872, 6.046, -9.228], [5.811, 5.856, -9.228], [2.762, 2.061, -9.108], [5.922, 9.841, -9.109], [4.307, 10.747, -9.098], [4.377, 1.155, -9.097], [2.715, 9.856, -9.057], [5.967, 2.048, -9.055], [2.972, 4.145, -9.03], [5.716, 7.757, -9.03], [4.371, 11.837, -7.6], [4.316, 0.065, -7.6], [2.884, 7.037, -7.677], [5.804, 4.865, -7.677], [4.189, 4.003, -7.568], [4.499, 7.899, -7.567], [7.092, 7.994, -7.566], [1.596, 3.908, -7.565], [1.386, 1.878, -7.57], [7.301, 10.025, -7.57], [4.335, 10.82, -6.074], [4.355, 1.082, -6.074], [2.976, 4.094, -6.061], [5.714, 7.807, -6.061], [2.722, 9.947, -6.068], [5.967, 1.955, -6.067], [5.923, 9.838, -6.071], [2.766, 2.064, -6.071], [2.85, 6.025, -6.105], [5.84, 5.876, -6.105], [5.802, 4.873, -4.557], [2.89, 7.029, -4.557], [7.328, 10.013, -4.557], [1.364, 1.888, -4.557], [4.192, 3.996, -4.557], [4.5, 7.906, -4.557], [1.58, 3.888, -4.557], [7.111, 8.013, -4.557], [4.309, 0.045, -4.557], [4.382, 11.857, -4.557], [4.339, 10.824, -3.038], [4.352, 1.078, -3.038], [2.982, 4.062, -3.038], [5.709, 7.839, -3.038], [2.729, 9.947, -3.038], [5.962, 1.955, -3.038], [5.926, 9.839, -3.038], [2.766, 2.062, -3.038], [2.847, 5.996, -3.038], [5.844, 5.906, -3.038], [5.802, 4.873, -1.519], [2.89, 7.029, -1.519], [7.328, 10.013, -1.519], [1.364, 1.888, -1.519], [4.192, 3.996, -1.519], [4.5, 7.906, -1.519], [1.58, 3.888, -1.519], [7.111, 8.013, -1.519], [4.309, 0.045, -1.519], [4.382, 11.857, -1.519], [4.339, 10.824, 0.0], [4.352, 1.078, 0.0], [2.982, 4.062, 0.0], [5.709, 7.839, 0.0], [2.729, 9.947, 0.0], [5.962, 1.955, 0.0], [5.926, 9.839, 0.0], [2.766, 2.062, 0.0], [2.847, 5.996, 0.0], [5.844, 5.906, 0.0], [5.802, 4.873, 1.519], [2.89, 7.029, 1.519], [7.328, 10.013, 1.519], [1.364, 1.888, 1.519], [4.192, 3.996, 1.519], [4.5, 7.906, 1.519], [1.58, 3.888, 1.519], [7.111, 8.013, 1.519], [4.309, 0.045, 1.519], [4.382, 11.857, 1.519], [4.339, 10.824, 3.038], [4.352, 1.078, 3.038], [2.982, 4.062, 3.038], [5.709, 7.839, 3.038], [2.729, 9.947, 3.038], [5.962, 1.955, 3.038], [5.926, 9.839, 3.038], [2.766, 2.062, 3.038], [2.847, 5.996, 3.038], [5.844, 5.906, 3.038], [5.802, 4.873, 4.557], [2.89, 7.029, 4.557], [7.328, 10.013, 4.557], [1.364, 1.888, 4.557], [4.192, 3.996, 4.557], [4.5, 7.906, 4.557], [1.58, 3.888, 4.557], [7.111, 8.013, 4.557], [4.309, 0.045, 4.557], [4.382, 11.857, 4.557], [4.347, 10.788, 6.056], [4.346, 1.075, 6.08], [2.975, 4.097, 6.04], [5.729, 7.82, 6.053], [2.72, 9.941, 6.092], [5.942, 1.985, 6.046], [5.929, 9.818, 6.043], [2.765, 2.082, 6.078], [2.844, 6.019, 6.11], [5.857, 5.881, 6.11], [1.331, 1.876, 7.549], [4.352, 11.878, 7.534], [4.207, 4.033, 7.553], [1.576, 3.917, 7.575], [7.126, 7.986, 7.587], [7.362, 10.033, 7.661], [4.514, 7.827, 7.562], [2.893, 7.02, 7.685], [4.361, 0.056, 7.606], [5.805, 4.912, 7.699], [2.982, 3.929, 8.973], [5.904, 9.902, 8.926], [5.724, 8.038, 9.013], [4.365, 10.854, 9.055], [5.941, 2.032, 9.058], [2.864, 9.793, 9.108], [2.752, 1.982, 9.074], [4.376, 1.075, 9.142], [2.872, 5.974, 9.273], [5.794, 5.965, 9.291], [1.709, 3.938, 10.453], [4.173, 3.972, 10.486], [7.046, 7.923, 10.512], [4.416, 7.992, 10.516], [1.29, 1.969, 10.6], [4.207, 11.9, 10.55], [4.32, 5.953, 10.69], [1.424, 5.906, 10.704], [4.484, 0.072, 10.645], [2.728, 9.109, 10.935], [2.79, 11.77, 12.106], [5.78, 3.861, 12.135], [5.789, 11.698, 12.149], [3.049, 3.771, 12.162], [5.723, 8.017, 12.18], [1.459, 1.868, 13.249], [1.501, 5.934, 13.224], [4.333, 5.951, 13.238], [7.355, 9.718, 13.307], [4.256, 9.749, 13.329], [4.369, 1.86, 13.415], [5.819, 11.745, 14.732], [5.81, 3.831, 14.754], [5.83, 7.797, 14.744], [2.896, 3.896, 14.744], [2.918, 11.79, 14.791], [2.907, 7.784, 14.764], [4.357, 9.78, 16.084], [4.368, 1.884, 16.11], [1.454, 5.826, 16.054], [7.268, 9.787, 16.068], [1.472, 1.883, 16.044], [4.383, 5.822, 16.056], [2.909, 7.794, 17.42], [5.794, 11.781, 17.453], [5.834, 3.856, 17.459], [2.899, 11.788, 17.492], [2.922, 3.85, 17.477], [5.817, 7.815, 17.472], [7.257, 9.776, 18.797], [1.474, 1.876, 18.796], [4.369, 5.832, 18.817], [4.352, 9.772, 18.82], [4.37, 1.874, 18.832], [1.462, 5.831, 18.82], [5.804, 7.794, 20.217], [2.903, 11.776, 20.156], [2.927, 3.861, 20.219], [5.805, 11.772, 20.106], [5.824, 3.848, 20.159], [2.897, 7.805, 20.169], [4.35, 9.782, 21.575], [4.378, 1.869, 21.578], [1.456, 5.824, 21.572], [7.268, 9.781, 21.516], [1.46, 1.874, 21.516], [4.366, 5.83, 21.585]]}}], "notes_on_the_results": {"notes": ["at electron barriers under 0.31 eV the Fermi level is inside r²SCAN's own conduction band, whose electrons may hold the barrier up", "the search could add or remove atoms at the chemical potentials given, as if from a reservoir, and the interface energy includes what that gained; had the two crystals been their only source, with pure elements left over, the same cells would give 1.83 J/m², or less if those elements reacted in turn", "the valence edge is the highest level on the k-mesh, without spin–orbit coupling, so the gap and the hole barrier may be a little over this method's converged values"]}, "run_times": ["structure search with the learned potential PET-MAD (213 atoms): 1,122 s on 16 vCPUs (AMD EPYC).", "r²SCAN relaxation (213 atoms): 572 s on 16 vCPUs (Intel Xeon).", "r²SCAN single point (213 atoms): 1,678 s on 16 vCPUs (AMD EPYC)."]}